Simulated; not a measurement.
{"formula": "Ce3Tl5", "space_group": "Cmcm", "property": "surface energy and work function", "of": {"face": "(0 0 1)", "termination": "half a plane of Ce, with Tl at 0.49 Å beneath it as cut"}, "method": {"name": "r²SCAN on a slab", "program": "dft"}, "notes": ["The cut leaves half of one plane on each side, and a face that ends in a whole plane can have very different values.", "The cut breaks 27.3 Ce–Tl (3.22 to 3.60 Å) and 2.3 Tl–Tl (3.47 Å) bonds per nm², for the two new faces together.", "The values leave out spin–orbit coupling.", "The remaining notes are on the crystal's structure and ground state.", "r²SCAN leaves the 4f electron of trivalent Ce at the Fermi level, which can make an insulator a metal. A partly filled 4f shell has several states in r²SCAN, and a calculation can end in one that is up to 0.1 eV per atom above the lowest.", "r²SCAN can give a metal moments that are too large, or that the real one lacks, and can choose the wrong order."], "caution": "Some of these results are doubtful; see the notes after them.", "structure": {"cell": {"a": 10.436, "b": 8.433, "c": 10.64}, "sites": [["Ce", "4c", 0, 0.1224, 0.25], ["Ce", "8e", 0.2957, 0, 0], ["Tl", "4c", 0, 0.5055, 0.25], ["Tl", "8f", 0, 0.1973, 0.5464], ["Tl", "8g", 0.2159, 0.7864, 0.25]], "relaxed_in": "r²SCAN", "starting_structure": "a calculated one from the Open Quantum Materials Database", "slab": {"atoms": 16, "thickness_A": 10.6, "surface_cell": {"a": 6.71, "b": 6.71, "gamma": 102.1}}}, "values": {"surface_energy_J_per_m2": null, "work_function_eV": null}, "ground_state": {"method": "r²SCAN", "program": "dft", "energy_above_hull_meV_per_atom": 0, "magnetic_order": "antiferromagnetic", "kind_of_order_is_decided_in_this_method": false}, "notes_on_the_results": {"notes": ["Those differ slightly, which adds to the error of any difference between the runs, and can by itself fail a check.", "The slab, or the cell that it's set against, may not have kept the crystal's state of spins and orbitals. So its figures are unreliable, and none is given as a value.", "The slab is bare and stoichiometric. A learned potential (PET-OMat) chose its cut, and r²SCAN relaxed it from the crystal's own positions, with its middle held.", "The remaining notes are on the crystal's structure and ground state.", "The magnetic order is undecided, since the lowest states are too close to rank with confidence."], "on_the_method": {"known_error": "None applies, since it gives no value."}}, "run_times": {"this_property": ["The learned potential PET-OMat, first guess at the structure, which DFT may not use (16 atoms): 8 s on 4 vCPUs (AMD EPYC).", "The learned potential PET-OMat, screening and relaxations of candidate slabs, 3 runs (at most 96 atoms): from 2.0 min (1 face) to 15 min (13 faces) on 16 vCPUs (AMD EPYC), summing to 20 min.", "r²SCAN relaxation in a fixed cell, 6 runs (spin-polarised, cell with vacuum): from 4.5 min (16 atoms, 36 k-points, 7 steps) to 15 min (16 atoms, 36 k-points, 11 steps) on 16 vCPUs, summing to 65 min.", "r²SCAN single point, 8 runs (spin-polarised): from 6.0 min (16 atoms, 81 k-points, cell with vacuum) to 19 min (16 atoms, 540 k-points) on 16 vCPUs, summing to 97 min.", "r²SCAN single point, with its SCF unconverged (16 atoms, 567 k-points, spin-polarised): 26 min on 16 vCPUs (AMD EPYC).", "r²SCAN single point (16 atoms, 567 k-points, spin-polarised): 42 min on 32 vCPUs (AMD EPYC).", "Together these used 78 vCPU-hours.", "These runs were for 6 cuts of its faces together."]}}